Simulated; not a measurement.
{"formula": "AgPdAs2O7", "space_group": "C2", "property": "magnetic ground state among collinear orders", "method": {"name": "r²SCAN", "program": "dft", "known_error": "On insulators without a U in our tests, it told rightly whether a magnet has a net moment or is an antiferromagnet in 124 of 135, missed measured ordered moments by 0.4 μB on average, and gave an order to 9 of 22 that really have none. Its competing phases and elements may have used one too. Put on one zero, their energies agreed within 0.13 meV per atom in nine of ten, but about one magnetic run in fifty ended in another state."}, "notes": ["The moments are spins alone, and a site's is that within a sphere whose radius is about 0.4 of its atom's shortest bond.", "A label such as O2 counts that element's sites, in the structure's order."], "caution": "Some of these results are doubtful; see the notes after them.", "structure": {"cell": {"a": 6.909, "b": 8.795, "c": 4.739, "beta": 98.82}, "sites": [["Ag", "2a", 0, 0, 0], ["Pd", "2a", 0, 0.6092, 0], ["As", "4c", 0.222, 0.272, 0.417], ["O", "2b", 0, 0.1992, 0.5], ["O", "4c", 0.1263, 0.7872, 0.2697], ["O", "4c", 0.1935, 0.4344, 0.2375], ["O", "4c", 0.2256, 0.6163, 0.7777]], "relaxed_in": "r²SCAN", "starting_structure": "a calculated one from the Open Quantum Materials Database"}, "values": {"magnetic_order": "antiferromagnetic", "kind_of_order_is_decided_in_this_method": true, "net_moment_μB_per_formula_unit": 0.0, "site_moments_μB": {"Ag": [0.03, -0.03], "Pd": [0.62, -0.62], "O2": [0.07, -0.07]}, "list_of_orders": [{"order": "the ground state's order (spins opposed in all of the Pd–Pd pairs at 4.74 Å and none at 5.59 Å)", "energy_meV_per_magnetic_atom": -23}, {"order": "spins opposed in none of the Pd–Pd pairs at 4.74 Å and all at 5.59 Å", "energy_meV_per_magnetic_atom": -20}, {"order": "spins opposed in none of the Pd–Pd pairs at 4.74 Å and half at 5.59 Å", "energy_meV_per_magnetic_atom": -11.8}, {"order": "spins opposed in all of the Pd–Pd pairs at 4.74 Å and half at 5.59 Å", "energy_meV_per_magnetic_atom": -10.8}, {"order": "parallel spins", "energy_meV_per_magnetic_atom": 0}]}, "ground_state": {"method": "r²SCAN", "program": "dft", "energy_above_hull_meV_per_atom": 60}, "notes_on_the_results": {"notes": ["By their coarse meshes of k-points, the list's energies can be several meV off.", "Spins are opposed in all of the Pd–Pd pairs at 4.74 Å and in none at 5.59 Å. The spins form alternating (001) layers, 4.7 Å apart.", "This is the lowest state found from 11 collinear starts. The list's distances and energies, per Pd, are from rougher runs with fewer k-points, on the structure relaxed from parallel spins. With the full k-points, and relaxed only where that promised a gain, this state lies 23 meV per Pd below parallel spins. Relaxing this order promised next to no gain, so its structure is the one to which the parallel start relaxed. The list leaves out further states, from +5.0 up. In the list, the state at 0 is a metal.", "Without a U, the gap in r²SCAN of a compound with moments on an open d shell can be several times too narrow."]}}